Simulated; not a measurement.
{"film": "amorphous Si₄O₅N₂", "guest": "Cu", "charge": "0", "method": "Plane-wave PAW DFT in our DFT code, at Γ, in fixed periodic cells with one added atom of the guest. Many starts were proposed by a learned potential, and r²SCAN found every structure here, with a cutoff of 330 eV, coarse grids and a held total spin. Energies are single points at those structures, with a free spin and the program's search for lower electronic states, in r²SCAN, r²SCAN+rVV10 and PBEsol at 570 eV, and in HSE06 and DD-PBE0 at 510 eV. (The cutoffs are smooth, and the program's warnings quote their upper ends, 10% higher.) Another method may prefer another site, spin or path than r²SCAN's. DD-PBE0 is PBE0 with 1/ε∞ of exact exchange, here 0.39. A full shell with a wide gap was tested for a magnetic state only in r²SCAN. There is no spin–orbit coupling, and no thermal or zero-point term. A cell's highest filled and lowest empty Kohn–Sham levels are given where they lie at the guest, shifted for its images, which can put them outside the gap.", "cells": "The film is modelled by 6 periodic cells, with no surface, which were chosen from 32 for a low energy, a wide gap and few dangling bonds. First learned NEP potentials quenched them from the melt at a median rate of about 4 K/ps and a chosen density, with springs against gas molecules, and the learned PET-MAD-S 1.6 annealed those. r²SCAN, in an earlier build of our DFT code, then aged each by keeping whichever of over 100 local disturbances lowered it, and r²SCAN+rVV10 relaxed it to zero stress. This record uses 2 of them.", "check_against_measurements": "This film and charge haven't been checked. In the method's main check, which it missed, singly charged ions' barriers in SiO₂ and As₂Se₃ were about a quarter too low. Six looser comparisons were from 56% too low to 31% too high, and four disputed or doubtful measurements were missed by factors of 2 to 9.", "known_errors": "Cells' barriers scatter by a median 21% of their mean. A missed chain leaves a barrier too high, and a missed site too low. Searched twice as hard from another seed, 11 barriers under 2.8 eV moved by a mean of 7% (37% at worst). Higher ones are usually too high: 11 moved by a mean of 12% (39% at worst), mostly downwards. The RPA, at r²SCAN's structures, differed from 113 full shells' barriers by a mean of 4%, and VASP's r²SCAN from 14 barriers by 1%. In cells four times as large, 9 barriers at charge +1 moved by a mean of 1.4%, and 3 other saddles weren't found again. Real films have rarer and deeper traps, and other defects, than a few small cells do.", "film_alone": {"atoms_in_a_cell": {"N": 20, "O": 50, "Si": 40}, "density_g_per_cm3": 2.5, "r²SCAN_permittivity_at_Γ_as_a_median_of_three_cells": {"static": 4.71, "optical": 2.55}, "gap_at_Γ_eV": {"r²SCAN": 4.7, "r²SCAN+rVV10": 4.6, "PBEsol": 4.09, "HSE06": 5.65, "DD-PBE0": 7.7}}, "definitions": "A cell's barrier is the highest top on the lowest chain of hops found that takes the guest from its lowest site to a site at least 10 Å away, and counts from the lowest site. The search, in r²SCAN, pulled the guest from the low sites in many directions, ran elastic bands between some of them, converged the saddles that mattered, and relaxed to both sides of each. The other methods were run only at the first site and r²SCAN's one or two highest tops, so they can miss their own highest. It's that atom's own barrier, with no field and no other defect. The charge is the whole cell's, and the barrier has no correction for its images. The film's strain energy is that of its atoms as they stand, with the guest taken away, over the untouched film. Its lasting change compares the last site with the first, each emptied and relaxed. Two of the film's atoms count as bonded up to 0.33 Å over their covalent radii's sum, unless both are Si, Ge, B or P and they share two or more N, O or C neighbours. A bond is listed as broken or made only if their distance also changes by over 0.5 Å, and a metal's contacts with metals, Si or Ge aren't listed.", "mean_barrier_eV": {"r²SCAN": 2.42, "r²SCAN+rVV10": 2.41, "PBEsol": 2.5, "HSE06": 2.42, "DD-PBE0": 2.43}, "methods_spread_percent_of_r²SCAN's": 4, "methods_agree_on_the_cells'_order": true, "rates": {"about": "log₁₀ of the rate a second of such a move, from each method's mean barrier, with an assumed prefactor of 10¹³ a second, no field, and the film and the charge unchanged. An error of 0.2 eV is 1.5 powers of ten at 400 °C.", "100 °C": {"r²SCAN": -19.7, "r²SCAN+rVV10": -19.5, "PBEsol": -20.8, "HSE06": -19.7, "DD-PBE0": -19.8, "r²SCAN's_slowest_and_fastest_cells": [-22.0, -17.4]}, "400 °C": {"r²SCAN": -5.1, "r²SCAN+rVV10": -5.0, "PBEsol": -5.7, "HSE06": -5.1, "DD-PBE0": -5.2, "r²SCAN's_slowest_and_fastest_cells": [-6.4, -3.9]}}, "by_cell": {"cell 1": {"search": "189 pulls and 9 bands met 76 sites and 17 converged saddles, in 6,737 force calls, of which the last 3,875 gained little or nothing.", "barrier_eV": {"r²SCAN": 2.59, "r²SCAN+rVV10": 2.59, "PBEsol": 2.65, "HSE06": 2.61, "DD-PBE0": 2.55}, "r²SCAN": {"lowest_site": {"film's_bonds_changed": {"broken": {"Si–N": 1, "Si–O": 1}, "made": {"Si–O": 1}}, "neighbours_Å": "N 1.82, N 1.92", "guest's_Bader_charge_e": 0.59, "cell's_moment_μB": 1.0, "film's_strain_energy_eV": 2.66, "atoms_within_3.6_Å_of_the_guest_xyz": "N -0.84 -0.51 1.53; N 0.08 -0.39 -1.88; Si -2.06 -1.48 0.94; Si -0.82 -1.94 -1.91; Si -0.66 1.03 -2.62; Si 1.55 -1.38 -2.08; N -2.05 -2.03 -0.73; O 2.73 -0.73 -1.18; Si -0.89 -0.10 3.15; N -1.16 2.50 -1.82; N 0.63 -2.84 -1.67; O -0.37 1.43 3.27"}, "highest_top": {"distance_from_the_lowest_site_Å": 5.5, "film's_bonds_changed_since_then": "none", "neighbours_Å": "O 1.90, O 2.03, O 2.19, O 2.46, O 2.54", "guest's_Bader_charge_e": 0.73, "cell's_moment_μB": 1.0, "film's_strain_energy_eV": 3.23, "atoms_within_3.6_Å_of_the_guest_xyz": "O 0.14 -1.86 0.31; O 1.19 1.47 -0.72; O -0.39 1.68 1.34; O 0.03 -0.99 -2.26; O 2.41 -0.76 -0.26; Si 1.04 2.23 0.76; O -1.93 1.56 -0.71; Si -1.94 1.47 0.91; Si 0.24 -2.31 -1.29; O -2.50 0.06 1.45; Si 2.68 0.66 -1.08; Si -0.11 -2.53 1.82; O -0.88 -1.46 2.78; N 2.19 1.87 1.89"}, "hops": [{"top_eV": 2.07, "neighbours_at_the_top_Å": "O 1.91, O 1.96", "next_site_eV": 1.03, "neighbours_there_Å": "O 2.05, O 2.25, Si 2.29, O 2.43", "guest_moves_Å": 7.0, "film's_largest_move_Å": 0.2, "lesser_sites_passed": 2}, {"top_eV": 2.13, "neighbours_at_the_top_Å": "O 1.99, O 2.02", "next_site_eV": 1.96, "neighbours_there_Å": "O 1.94, O 2.08, O 2.20", "guest_moves_Å": 3.5, "film's_largest_move_Å": 0.5}, {"top_eV": 2.24, "neighbours_at_the_top_Å": "O 1.96, O 2.04", "next_site_eV": 2.05, "neighbours_there_Å": "O 1.95, O 2.02, O 2.25, O 2.56", "guest_moves_Å": 1.7, "film's_largest_move_Å": 0.5}, {"top_eV": 2.23, "neighbours_at_the_top_Å": "O 2.10, O 2.22, O 2.50, O 2.55, O 2.58", "next_site_eV": 0.83, "neighbours_there_Å": "N 1.90, N 1.93, O 2.38", "guest_moves_Å": 4.9, "film's_largest_move_Å": 0.4, "lesser_sites_passed": 2}, {"top_eV": 2.59, "neighbours_at_the_top_Å": "O 1.90, O 2.03, O 2.19, O 2.46, O 2.54", "next_site_eV": 1.83, "neighbours_there_Å": "O 1.90, N 1.96, O 2.32", "guest_moves_Å": 6.2, "film's_largest_move_Å": 0.2}, {"top_eV": 2.57, "neighbours_at_the_top_Å": "O 2.00, O 2.00, N 2.52", "next_site_eV": 0.0, "neighbours_there_Å": "N 1.82, N 1.92", "guest_moves_Å": 5.9, "film's_largest_move_Å": 0.1}], "film's_bonds_changed_at_the_end": "none", "lasting_change_in_the_film_eV": 0.0}}, "cell 2": {"search": "10 paths that a learned potential proposed, 340 pulls (40 of them drawing together atoms of the film that had lost a bond) and 12 bands met 131 sites and 54 converged saddles, in 12,650 force calls, of which the last 3,949 gained little or nothing.", "barrier_eV": {"r²SCAN": 2.25, "r²SCAN+rVV10": 2.24, "PBEsol": 2.35, "HSE06": 2.22, "DD-PBE0": 2.32}, "r²SCAN": {"lowest_site": {"film's_bonds_changed": {"broken": {"Si–N": 2, "Si–O": 1}, "made": {"Si–O": 2}}, "neighbours_Å": "N 1.83, N 1.84", "guest's_Bader_charge_e": 0.57, "cell's_moment_μB": 1.0, "highest_filled_level": {"over_the_film's_valence_edge_eV": 1.41, "share_on_the_guest": 0.49}, "film's_strain_energy_eV": 2.87, "atoms_within_3.6_Å_of_the_guest_xyz": "N -1.53 1.00 -0.01; N 1.76 -0.51 0.19; Si 2.08 0.48 1.52; O 0.70 0.65 2.45; Si -2.02 0.87 -1.57; N 0.71 2.56 -1.31; Si 2.48 -1.58 -0.89; Si -2.56 1.17 1.30; O -0.96 1.21 -2.76; O 1.77 0.64 -2.75; Si 0.60 1.75 -2.78; O -0.76 -1.95 -2.67; O -2.79 -0.47 -2.03; O 1.68 -2.13 -2.22"}, "highest_top": {"distance_from_the_lowest_site_Å": 7.2, "film's_bonds_changed_since_then": {"broken": {"Si–O": 1}, "made": {"Si–N": 1}}, "neighbours_Å": "O 2.05, O 2.28, O 2.48", "guest's_Bader_charge_e": 0.76, "cell's_moment_μB": 1.0, "film's_strain_energy_eV": 2.77, "atoms_within_3.6_Å_of_the_guest_xyz": "O 0.58 -1.76 0.88; O -1.38 -0.58 -1.72; O 0.30 0.57 2.39; O -2.12 -2.02 0.31; O 0.88 0.27 -2.81; Si -0.78 -2.71 0.90; N -0.40 2.79 1.03; O 1.95 -1.67 -1.64; Si -2.72 -1.17 -0.93; Si -0.70 0.04 -3.10; O -3.21 0.22 -0.22; O 2.56 1.37 1.49; Si -0.51 2.00 2.55; Si 1.93 0.46 2.65; Si 2.07 -2.28 1.47; O 2.51 -1.00 2.37"}, "hops": [{"top_eV": 2.08, "neighbours_at_the_top_Å": "N 2.04, N 2.06, O 2.31", "next_site_eV": 0.97, "neighbours_there_Å": "N 1.89, O 1.97", "guest_moves_Å": 2.8, "film's_largest_move_Å": 2.0}, {"top_eV": 1.7, "neighbours_at_the_top_Å": "O 2.10, O 2.10, N 2.15", "next_site_eV": 1.52, "neighbours_there_Å": "O 1.99, O 2.07, O 2.17", "guest_moves_Å": 3.3, "film's_largest_move_Å": 1.0, "lesser_sites_passed": 1}, {"top_eV": 1.73, "neighbours_at_the_top_Å": "O 1.97, N 2.08, O 2.39, Si 2.40, O 2.45", "next_site_eV": 1.5, "neighbours_there_Å": "O 1.85, O 1.88, N 2.49", "guest_moves_Å": 2.3, "film's_largest_move_Å": 0.3}, {"top_eV": 2.23, "neighbours_at_the_top_Å": "N 1.91, N 1.96, O 2.29, O 2.41, O 2.41, Si 2.53", "next_site_eV": 1.35, "neighbours_there_Å": "N 1.91, N 2.12, Si 2.49, N 2.53, Si 2.95", "guest_moves_Å": 3.6, "film's_largest_move_Å": 0.2, "lesser_sites_passed": 1}, {"top_eV": 2.25, "neighbours_at_the_top_Å": "O 2.05, O 2.28, O 2.48", "next_site_eV": 1.76, "neighbours_there_Å": "N 1.95, O 1.96", "guest_moves_Å": 7.4, "film's_largest_move_Å": 0.3, "lesser_sites_passed": 5}, {"top_eV": 2.08, "neighbours_at_the_top_Å": "O 1.98, N 2.15, N 2.40, Si 2.43", "next_site_eV": 1.23, "neighbours_there_Å": "O 2.07, O 2.18, N 2.23, Si 2.24", "guest_moves_Å": 3.9, "film's_largest_move_Å": 0.2, "lesser_sites_passed": 1}], "film's_bonds_changed_at_the_end": {"broken": {"Si–O": 1}, "made": {"Si–N": 1}}, "lasting_change_in_the_film_eV": 1.07}}}, "doubts": ["Some of these results are doubtful; see the notes after them."], "notes_on_the_results": {"doubts": ["At the lowest site in cell 1, in r²SCAN, r²SCAN+rVV10, PBEsol, HSE06 and DD-PBE0, much of the spin lies in the film, away from the guest.", "At the highest top in cell 1, in r²SCAN, r²SCAN+rVV10, PBEsol, HSE06 and DD-PBE0, much of the spin lies in the film, away from the guest.", "At the lowest site in cell 2, in r²SCAN, r²SCAN+rVV10, PBEsol, HSE06 and DD-PBE0, much of the spin lies in the film, away from the guest.", "At the highest top in cell 2, in r²SCAN, r²SCAN+rVV10, PBEsol, HSE06 and DD-PBE0, much of the spin lies in the film, away from the guest.", "In cell 2 the guest leaves the film damaged, so a lower way probably exists, which may be a collective one."]}, "run_times": ["further relaxations at one charge, in r²SCAN at the searches' cutoff, in our DFT code, 2 runs (111 atoms): 88 to 90 s each on one H200.", "a stretch of the search for hops, in r²SCAN at the searches' cutoff, in our DFT code, 3 runs (111 atoms): 570 to 1,474 s each on one H200.", "bands that could complete a lower chain, in r²SCAN at the searches' cutoff, in our DFT code, 2 runs (111 atoms): 41 to 46 s each on one H100.", "single points in r²SCAN, with the search for lower states, in our DFT code, 7 runs (110 to 111 atoms): 127 to 631 s each on 8 vCPUs (AMD EPYC, Intel Xeon).", "single points in r²SCAN, then r²SCAN+rVV10, then PBEsol, with the search for lower states, in our DFT code, 6 runs (111 atoms): 183 to 319 s each on 8 vCPUs (AMD EPYC, Intel Xeon).", "single points in HSE06, then DD-PBE0, with the search for lower states, in our DFT code, 6 runs (111 atoms): 21 to 32 s each on one H200.", "relaxations of the film with the guest taken out, in r²SCAN at the searches' cutoff, in our DFT code, 2 runs (110 atoms): 252 to 1,272 s each on 4 vCPUs (AMD EPYC, Intel Xeon).", "searches for saddles and their ends with a learned potential, and not DFT, 2 runs (111 atoms): 212 to 328 s each on one shared H100.", "saddles from proposed paths, in r²SCAN at the searches' cutoff, in our DFT code (111 atoms): 144 s on one H200."]}